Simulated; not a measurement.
{"formula": "Sr2CdTeO6", "space_group": "P2_1/c", "property": "barrier to an ion's migration", "of": {"ion": "Sr", "charge": 2, "mechanism": "vacancy", "path": "the easiest that leads in all three directions"}, "method": {"name": "r²SCAN in a supercell, on paths from nudged elastic bands in the learned potential PET-MAD", "program": "The DFT code, with UPET 0.3.1 and ASE 3.30 for the paths", "known_error": "For doubly charged ions in crystals without moments we have compared only four barriers with measurements, which plain r²SCAN missed by 0.1 to 0.3 eV, three of them too low."}, "notes": ["The barrier is the least energy, above the lowest form of one isolated vacancy, at which the hops that were found join into one network in three directions. The energy to make the vacancy, its binding to other defects, and zero-point motion are left out.", "The supercell has 80 atoms and repeats every 11.5 Å, with the crystal's lattice held. The vacancy is made by removing Sr²⁺, against a uniform background charge, so no polaron goes with it.", "The potential's own figures and the size corrections come from structures that the learned potential PET-MAD relaxed and DFT didn't. The potential was trained on r²SCAN, and has no notion of charge.", "Each energy has its own size correction, for the strain between the defect and its periodic copies, which the potential finds in a cell of 320 atoms. By a sum over point charges, the charge's interaction with its copies makes the barrier too high by about 0.8 eV divided by the static permittivity, which wasn't calculated.", "The search follows a limited number of forms and hops, and can miss a lower path.", "Fixed settings of the search for hops, unless a run says otherwise: BFGS relaxes the defect's forms to 0.015 eV/Å or for 150 steps, whichever comes first. Each hop is first relaxed halfway along, in up to 5 of the roomiest ways past the atoms in between. Only hops that may bear on a barrier, and a few more, get a band, by one of those ways. Another way gets one only if its middle lies below that band's top, so a lower way can be missed. A band starts with 5 to 9 images between its ends, and has springs of 1 eV/Å² and the improved tangent. FIRE moves it to 0.3 eV/Å or for 25 steps, and then, with its top image climbing and looser limits for the others, to 0.04 eV/Å or for 80 steps. A band that passes a resting place is split there. A top image that hasn't settled is then moved on its own, by BFGS. A hop is given up if its ends relax to other places, if over 0.12 eV/Å is left on its top image, or if an atom jumps over 2.2 Å between images. In a larger cell BFGS relaxes each form and saddle to 0.01 eV/Å or for 110 steps, with a saddle kept from moving along its unstable mode, or along its band if none is found. It counts as lost there if its fastest atom's distance to one of its 4 nearest neighbours changes by over 0.3 Å. Any band still running 120 minutes into the search is stopped, and so is any relaxation at 180 minutes.", "Fixed settings of the denser bands in PET-MAD: up to 12 hops that still have no saddle, and may decide the easiest path or the barrier that was asked for, get such bands from two starts, and keep the lower. Those have 7 to 35 images between their ends, whatever number the run has set, and springs of 5 eV/Å². FIRE moves them whole for up to 250 steps, and only then do their top images climb, by BFGS. They are given up 220 minutes into the search, and in this potential the search's other two limits on time are 180 minutes longer than usual.", "Fixed settings of DFT's correction of a hop: it takes up to 10 quasi-Newton steps, which start from the potential's force constants and move no atom over 0.2 Å. They end once the next is predicted to change the energy by under 0.02 eV, or 0.06 after the last that is allowed, and that change is added. A saddle whose first forces reach 0.15 eV/Å (rms) is also tested by a step off it, if any step is left.", "The values leave out spin–orbit coupling.", "The remaining notes are on the crystal's structure and ground state.", "The gap in r²SCAN is typically 20 to 30% too narrow, by our tests."], "structure": {"cell": {"a": 5.77, "b": 5.847, "c": 10.006, "beta": 125.3}, "sites": [["Sr", "4e", 0.2409, 0.0397, 0.7494], ["Cd", "2a", 0, 0, 0], ["Te", "2d", 0.5, 0, 0.5], ["O", "4e", 0.1927, 0.1903, 0.4613], ["O", "4e", 0.2685, 0.7318, 0.4544], ["O", "4e", 0.351, 0.0253, 0.2711]], "relaxed_in": "r²SCAN", "starting_structure": "a calculated one from the Open Quantum Materials Database"}, "values": {"barrier_in_all_three_directions_eV": 2.67, "hops_calculated_in_DFT": [{"between": "two Sr sites", "length_Å": 4.1, "saddle_above_the_lowest_form_eV": 2.62}, {"between": "two Sr sites", "length_Å": 4.12, "saddle_above_the_lowest_form_eV": 2.64}, {"between": "two Sr sites", "length_Å": 4.18, "direction": "along ⟨110⟩", "saddle_above_the_lowest_form_eV": 2.67}], "neighbours_of_the_moving_ion": {"at_the_limiting_saddle": "4 O at 2.29 to 2.41 Å and 2 Cd at 3.07 Å", "nearest_other_atom_there": "Te at 3.09 Å", "nearest_O_there_had_they_not_moved": "1.70 to 2.42 Å", "nearest_O_when_it_is_on_its_lattice_site": "8 at 2.51 to 2.89 Å"}, "size_correction_in_the_barrier_eV": -0.1, "by_the_learned_potential_alone": {"barrier_in_all_three_directions_eV": 2.72, "energies_along_the_limiting_hop_without_size_correction_eV": [0.0, 0.32, 1.71, 2.82, 2.27, 1.37, 0.68, 0.23, 0.01], "limiting_hop_bows_by_Å": 0.3}}, "ground_state": {"method": "r²SCAN", "program": "dft", "energy_above_hull_meV_per_atom": 0, "magnetic_order": "none"}, "notes_on_the_results": {"notes": ["On the potential's vacancy and saddle, r²SCAN found forces of 0.07 eV/Å (rms). Relaxing them in r²SCAN moved atoms by up to 0.05 Å. That took 1 step for the vacancy and 1 step for the saddle.", "Of 8 candidate hops, the potential has a finished band for 4. The search dropped 4 of the 8 beforehand, for lying over about 5 eV halfway or for sliding to another resting place. With no correction for the cell's size, it has the limiting hop's top at 2.82 eV. The lowest hop that this calculation left to the potential is one of 4.04 Å along ⟨110⟩, with its top at 3.09 eV.", "The easiest path, which crosses the crystal along [101], takes 2.64 eV, by a calculation that rests partly on structures which only the potential relaxed.", "In the supercell the potential has 2.85 eV for the saddle that limits its own easiest path, and on the same structures, with no atom moved, a second potential, PET-OMat, has 2.75 eV."]}, "run_times": {"this_property": ["The learned potential PET-MAD, relaxations and nudged elastic bands for a vacancy's hops, then single points of the smaller cell in PET-OMat (79 atoms, at least 4 paths, minima and saddles relaxed again with 319 atoms): 3.8 min on 16 vCPUs (Intel Xeon).", "The learned potential PET-MAD, finite-difference Hessian to precondition DFT's steps, 4 runs (79 atoms): 52 to 61 s each on 4 vCPUs (Intel Xeon), summing to 3.7 min.", "r²SCAN single point, 8 runs (79 atoms, 1 k-point, charged cell): 19 to 28 s each on 4 vCPUs, summing to 3.3 min.", "Together these used 89 vCPU-minutes."]}}